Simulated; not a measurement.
{"formula": "DyMnGe", "space_group": "Pnma", "property": "magnetic ground state among collinear orders", "method": {"name": "r²SCAN", "program": "our DFT code", "known_error": "On metals of V to Ni other than oxides and halides in our tests, it told rightly whether a magnet has a net moment or is an antiferromagnet in 82 of 96, made strong magnets' net moments 14% too large on average, and gave moments to 13 of 22 that have no magnetic order. Its competing phases and elements may have used one too. Put on one zero, their energies agreed within 0.13 meV per atom in nine of ten, but about one magnetic run in fifty ended in another state."}, "notes": ["The moments are spins alone, and a site's is that within a sphere whose radius is about 0.4 of its atom's shortest bond.", "Dy is calculated as trivalent, with its 4f electrons held in the core, so their moment and levels are left out. Its PAW file is pslibrary's, regenerated with an added f projector that was set by agreement with VASP.", "r²SCAN can give a metal moments that are too large, or that the real one lacks, and can choose the wrong order.", "r²SCAN's large moments on Mn made several metals' volumes over 5% too large in our tests."], "caution": "Some of these results are doubtful; see the notes after them.", "values": {"magnetic_order_without_4f_moments": "antiferromagnetic", "kind_of_order_is_decided_in_this_method": true, "net_moment_without_4f_moments_μB_per_formula_unit": 0.0, "site_moments_without_4f_moments_μB": {"Dy": [0.06, -0.06], "Mn": [3.78, -3.78]}, "list_of_orders": [{"order": "spins opposed in all of the Mn–Mn pairs at 2.94 Å and half at 4.80 Å", "energy_meV_per_magnetic_atom": -58}, {"order": "the ground state's order (spins opposed in all of the Mn–Mn pairs at 2.94 Å and none at 4.80 Å)", "energy_meV_per_magnetic_atom": -50}, {"order": "spins opposed in half of the Mn–Mn pairs at 2.94 Å and half at 4.80 Å", "energy_meV_per_magnetic_atom": -37}, {"order": "spins opposed in none of the Mn–Mn pairs at 2.94 Å and half at 4.80 Å", "energy_meV_per_magnetic_atom": -31}, {"order": "parallel spins", "energy_meV_per_magnetic_atom": 0}]}, "structure": {"cell": {"a": 7.032, "b": 4.143, "c": 8.13}, "sites": [["Dy", "4c", 0.0222, 0.25, 0.1817], ["Mn", "4c", 0.1428, 0.25, 0.5614], ["Ge", "4c", 0.2737, 0.25, 0.8818]], "relaxed_in": "r²SCAN", "starting_structure": "a measured one from the Crystallography Open Database"}, "ground_state": {"method": "r²SCAN", "program": "our DFT code", "energy_above_hull_meV_per_atom": 0}, "notes_on_the_results": {"notes": ["By their coarse meshes of k-points, the list's energies can be several meV off.", "Spins are opposed in all of the Mn–Mn pairs at 3.05 Å and in none at 4.14 Å. The spins form alternating (010) layers, 2.1 Å apart.", "This is the lowest state found from 12 collinear starts. The list's distances and energies, per Mn, are from rougher runs with fewer k-points, on the structure relaxed from parallel spins. With the two compared states relaxed and with the full k-points, this state lies 80 meV per Mn below parallel spins. The order that is lowest in the list ends 1.3 meV per Mn above this one. The list leaves out further states, from −31 up.", "By our own fit to the orders' energies, the couplings compete. So a non-collinear order, which this search leaves out, may be lower."]}}